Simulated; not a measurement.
{"formula": "Sn2P2S6", "space_group": "Pc", "property": "the gap and the moments in HISS, a hybrid with two range separations", "method": {"name": "a middle-range hybrid, starting from the crystal as relaxed in r²SCAN", "program": "dft", "run_in": "HISS", "in_general": "HISS has exact exchange only at middle range (Lucero et al., 2012). Spin–orbit coupling and zero-point motion are left out. Allowing for those, in our tests it usually beat HSE06 in main-group semiconductors above 1.5 eV (tetrahedral ones mostly within 0.3), copper and silver halides, and wide-gap ionic crystals, though there it stays too narrow. Narrower gaps were too wide, and transition-metal oxides' by up to 3 eV. The DFT code gives the levels and the moments, and our own scripts find the band edges among them.", "caveats": ["The authors of HISS fitted its three parameters partly to the band gaps of a small set of solids, and this crystal may have been among them."]}, "notes": ["The DFT code calculated the crystal as relaxed in r²SCAN, with no atom moved, in HISS, which has exact exchange only at middle range, on PBE: at most 36%, where two electrons are 0.8 Å apart, and none where they meet or are far apart."], "structure": {"cell": {"a": 6.601, "b": 7.577, "c": 11.885, "beta": 123.88}, "sites": [["Sn", "2a", 0, 0.1042, 0], ["Sn", "2a", 0.4599, 0.3623, 0.5175], ["P", "2a", 0.08, 0.3628, 0.6414], ["P", "2a", 0.3289, 0.1435, 0.7708], ["S", "2a", 0.101, 0.0527, 0.2494], ["S", "2a", 0.3121, 0.4507, 0.1524], ["S", "2a", 0.4889, 0.0681, 0.6723], ["S", "2a", 0.5569, 0.2309, 0.9612], ["S", "2a", 0.8575, 0.2513, 0.4562], ["S", "2a", 0.905, 0.4525, 0.726]], "relaxed_in": "r²SCAN", "starting_structure": "a measured one from the Crystallography Open Database"}, "values": {"band_gap_by_HISS_in_eV": 3.09, "excess_of_the_least_direct_gap_over_the_band_gap_by_HISS_in_eV": 0.09}, "notes_on_the_results": {"notes": ["Band gap (HISS): 3.09 eV, indirect, from a point near k = (0.06, 0.29, −0.07) to a point near k = (0.5, 0.21, −1). The least direct gap is 3.18 eV, at the zone-boundary point k = (0.5, 0, −1). r²SCAN's own gap is 2.38 eV, and its least direct gap is 2.45 eV. Here k is in the reciprocal axes of the conventional cell."]}, "run_times": {"this_calculation": ["HISS single point with band energies (20 atoms, 24 k-points, bands at 9 k-points): 4.9 min on 32 vCPUs (Intel Xeon)."]}}